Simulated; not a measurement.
{"material": "amorphous SiO₂/largely crystalline HfO₂ with an oxide layer of 75% Tm and 25% In", "family": "dipole layers between amorphous silica and largely crystalline hafnia", "design": {"dopant": "Tm", "codopant": "In", "share": 25}, "added_cations_1e14_per_cm2": {"In": 1.81, "Tm": 5.44}, "method": "Learned potentials made this structure. NEP89 quenched the two films, and PET-MAD relaxed them, and then, with every mass set to 25 u, melted the middle of the stack at 5000 K, held it at 3200 K for 4.5 ps, cooled it to 1400 K in 9 ps and then to 100 K, and relaxed it. r²SCAN in our DFT code at 500 eV (PAW, Γ point, dipole correction) then relaxed it for up to 12 steps, towards 0.12 eV/Å. Atoms tagged 0 stayed where the potentials put them, and those tagged 2 moved as one body. The undoped stacks' and crystalline oxides' values were calculated beforehand in our DFT code, with the same PAW files. A threshold shift is the vacuum step of a blank, which is the same stack with a layer of HfO₂, less this stack's. The learned potential is poor for open 4f shells, so it melted Lu in place of Tm, and only the DFT relaxation tells the two apart. There Tm is trivalent, with its 4f electrons held in the core, so their levels are left out of the gap.", "check_against_measurements": "This method missed its check: for six elements, differences between mean shifts were 0.32 V off, where 0.25 was allowed and predicting no change gives 0.44. That supports a large change's direction, and not its size. The other quantities are unchecked. No measured shift was compared for In. No measured shift was compared for Tm.", "limits": "There is no silicon channel, gate metal or fixed charge, and the layer was put at the interface by hand. The potentials have no explicit long-range electrostatics. PET-MAD's energies favour large dipoles more than r²SCAN's do, so it probably exaggerates differences between layers. The slab's free faces can set its gap. The melt's height is fixed by an assumed volume for each oxide, which the added thickness mostly repeats.", "note": "This is one small glass. Its step scatters from glass to glass by 0.6 to 1.2 V, depending on the layer, so only the mean of many is a prediction. A state's shares are as our DFT code divides it among the atoms, and another division would give other shares.", "caution": "Some of these results are doubtful; see the notes after them.", "zero_of_the_shifts": "The blank only adds HfO₂ to HfO₂, which should shift nothing, yet its vacuum step lies 0.26 ± 0.05 V from that of the stack with no layer, for an unknown cause. So the zero of these shifts is unsure by about that much, and those from the blank were mostly more negative than the measured ones. This layer's mean shift is negative from the blank and positive from the stack with no layer, so the calculation doesn't show which way it moves a threshold.", "threshold_shift_of_all_cells_V": {"mean": -0.171, "standard_error": 0.075, "cells": 128, "mean_from_the_stack_with_no_layer": 0.094}, "r2SCAN": {"vacuum_step_hafnia_less_silica_eV": -0.558, "slab_gap_eV": 3.929, "highest_filled_state_shares": {"O": 0.95, "Si": 0.0, "Hf": 0.05, "Tm": 0.0, "In": 0.0}, "lowest_empty_state_shares": {"O": 0.54, "Si": 0.05, "Hf": 0.25, "Tm": 0.03, "In": 0.14}, "threshold_shift_V": -0.44, "largest_force_left_eV_per_angstrom": 1.235, "dopants": {"In": {"effective_coordination_number": 5.8, "oxygen_bond_angstrom": 2.186, "share_of_its_oxygens_on_Si": 0.58, "share_of_its_oxygens_on_Hf": 0.5}, "Tm": {"effective_coordination_number": 5.05, "oxygen_bond_angstrom": 2.212, "share_of_its_oxygens_on_Si": 0.38, "share_of_its_oxygens_on_Hf": 0.54}}, "Si_O_Si_bridges": 42, "oxygens_on_one_Si": 11, "O_O_bonds": 0}, "structure_from_the_learned_potentials": {"cell_angstrom": [10.5, 10.5, 29.0], "elements": "O O Si Si Si Si O Si O O O Si O O O O O O O O Si Si Si Si O O O O O O O Si O O O O O O Si O Si O O O Si Si Si Si O O Si Si Si O O O Si O O O O O O Si Si Si O O O O O O Hf O O O Hf O Hf O O Hf Hf O Hf O O O O Hf O Hf Hf O O O O O O O O O O O O O O O O Hf O O Hf Hf O Hf O O O O Hf Hf Hf O Hf Hf Hf Hf O O O O O O Hf O O O O Hf Hf O O Hf O O Tm O O In O O O Tm Tm O O O Tm O Tm Tm O In", "tags": "01000011111001110101001001000010001001101101101111101111101100010011000011211122222122212221112211222121211111121222211212121221121122211211212111111111111111111111", "positions_angstrom": [[1.488, 1.186, 6.858], [3.341, 1.155, 10.073], [5.208, 3.607, 6.202], [2.001, 6.512, 8.423], [0.108, 1.765, 7.552], [2.524, 10.424, 6.632], [0.242, 5.241, 11.157], [7.517, 0.376, 12.267], [0.911, 1.582, 11.769], [3.016, 8.191, 14.422], [7.649, 1.324, 9.257], [10.142, 4.735, 7.852], [2.964, 9.984, 8.15], [9.715, 0.037, 10.113], [2.53, 9.608, 12.099], [6.529, 10.337, 13.448], [0.076, 7.246, 5.058], [5.586, 5.068, 12.535], [6.92, 10.474, 6.07], [5.635, 5.332, 16.257], [5.449, 0.636, 6.404], [6.545, 5.991, 6.343], [5.228, 6.276, 11.368], [3.738, 6.014, 6.067], [5.057, 3.62, 7.818], [6.646, 3.707, 9.79], [7.717, 6.801, 5.587], [5.443, 2.107, 5.725], [2.614, 6.814, 5.234], [1.752, 9.341, 5.7], [2.1, 6.837, 10.011], [5.653, 4.68, 8.881], [9.348, 0.839, 7.043], [1.266, 7.563, 7.426], [6.779, 6.836, 11.513], [9.539, 5.99, 7.031], [3.376, 6.123, 7.652], [1.416, 7.201, 12.571], [7.211, 9.98, 14.948], [9.103, 8.836, 6.173], [1.899, 8.627, 13.259], [0.463, 1.942, 9.117], [10.342, 3.314, 7.072], [9.184, 2.744, 10.768], [7.456, 2.471, 10.372], [9.23, 7.217, 5.987], [3.612, 0.096, 11.369], [7.174, 5.639, 12.614], [4.605, 9.718, 10.333], [9.156, 4.632, 9.147], [9.42, 4.481, 10.731], [4.172, 0.146, 9.029], [1.649, 6.078, 11.405], [7.66, 5.769, 14.086], [2.554, 4.917, 12.09], [3.458, 9.851, 16.882], [10.404, 1.448, 10.556], [7.96, 9.428, 8.267], [4.119, 1.125, 12.516], [7.409, 9.852, 10.981], [6.523, 4.466, 5.776], [3.907, 4.44, 5.639], [3.986, 0.092, 5.884], [8.166, 10.299, 9.633], [1.427, 7.761, 5.81], [8.323, 10.082, 6.841], [8.24, 4.752, 11.751], [4.108, 7.137, 12.048], [5.176, 6.732, 5.876], [1.083, 5.178, 8.463], [6.45, 5.825, 7.994], [5.37, 0.556, 8.024], [5.796, 5.876, 18.24], [4.058, 7.236, 18.024], [7.504, 4.261, 22.12], [2.184, 8.818, 19.947], [5.368, 0.426, 17.723], [9.104, 9.675, 17.586], [7.505, 8.042, 23.498], [0.51, 6.795, 21.917], [4.005, 4.267, 22.129], [5.756, 5.378, 22.403], [4.003, 8.045, 23.504], [9.381, 2.373, 18.949], [5.755, 0.134, 22.411], [0.505, 4.266, 22.129], [9.255, 1.496, 23.891], [0.52, 4.743, 18.225], [2.254, 1.501, 23.899], [4.005, 2.797, 23.522], [5.755, 1.498, 23.889], [0.473, 9.472, 19.076], [7.994, 8.771, 18.954], [2.281, 5.939, 20.224], [2.255, 9.193, 23.935], [2.255, 3.946, 23.942], [7.346, 7.183, 17.86], [7.99, 8.619, 14.993], [9.251, 3.941, 23.94], [0.508, 9.52, 22.119], [3.997, 1.548, 21.936], [1.954, 2.954, 17.072], [2.253, 6.751, 23.882], [0.17, 0.906, 16.076], [7.503, 1.543, 21.934], [7.348, 4.544, 18.305], [5.806, 10.025, 15.788], [5.433, 6.247, 20.17], [6.894, 1.819, 11.725], [4.126, 2.97, 19.958], [6.988, 1.584, 17.787], [3.993, 6.796, 21.918], [7.85, 3.46, 19.802], [0.507, 8.043, 23.503], [5.757, 9.189, 23.93], [2.255, 0.139, 22.416], [7.505, 9.516, 22.112], [1.147, 8.48, 17.211], [0.698, 3.173, 14.143], [4.003, 9.52, 22.119], [8.821, 1.648, 16.932], [0.505, 2.796, 23.523], [2.21, 0.964, 16.593], [9.256, 6.746, 23.871], [0.894, 2.805, 18.863], [9.255, 5.377, 22.403], [2.254, 5.383, 22.407], [3.594, 7.376, 19.99], [6.02, 3.137, 20.419], [5.758, 3.943, 23.941], [6.193, 9.611, 19.025], [2.131, 3.178, 20.261], [5.753, 6.749, 23.869], [0.507, 1.548, 21.936], [7.505, 2.794, 23.519], [9.914, 7.634, 19.152], [9.221, 4.968, 20.343], [9.254, 9.186, 23.929], [9.102, 3.503, 16.258], [2.869, 7.892, 16.5], [9.256, 0.133, 22.412], [4.084, 1.334, 18.919], [7.503, 6.79, 21.915], [0.29, 6.013, 19.702], [2.364, 0.984, 14.549], [3.672, 3.816, 14.299], [3.984, 3.938, 16.389], [9.337, 9.956, 20.194], [9.019, 0.598, 12.721], [0.118, 1.058, 13.955], [4.35, 4.292, 18.493], [4.32, 1.759, 16.247], [8.088, 0.783, 15.302], [3.668, 5.864, 13.764], [0.591, 4.52, 15.892], [9.894, 6.316, 15.889], [4.821, 5.519, 9.973], [1.198, 0.778, 18.486], [9.904, 8.426, 15.789], [2.588, 5.874, 15.833], [2.416, 2.868, 12.959], [7.951, 5.411, 16.124], [0.622, 9.257, 14.055], [4.475, 0.6, 14.485]]}, "structure_after_r2SCAN": {"cell_angstrom": [10.5, 10.5, 29.0], "elements": "O O Si Si Si Si O Si O O O Si O O O O O O O O Si Si Si Si O O O O O O O Si O O O O O O Si O Si O O O Si Si Si Si O O Si Si Si O O O Si O O O O O O Si Si Si O O O O O O Hf O O O Hf O Hf O O Hf Hf O Hf O O O O Hf O Hf Hf O O O O O O O O O O O O O O O O Hf O O Hf Hf O Hf O O O O Hf Hf Hf O Hf Hf Hf Hf O O O O O O Hf O O O O Hf Hf O O Hf O O Tm O O In O O O Tm Tm O O O Tm O Tm Tm O In", "tags": "01000011111001110101001001000010001001101101101111101111101100010011000011211122222122212221112211222121211111121222211212121221121122211211212111111111111111111111", "positions_angstrom": [[1.488, 1.186, 6.858], [3.348, 1.196, 10.025], [5.208, 3.607, 6.202], [2.001, 6.512, 8.423], [0.108, 1.765, 7.552], [2.524, 10.424, 6.632], [0.286, 5.208, 11.124], [7.348, 0.377, 12.275], [0.84, 1.6, 11.726], [3.075, 8.551, 14.192], [7.621, 1.335, 9.246], [10.142, 4.735, 7.852], [2.964, 9.984, 8.15], [9.656, 0.037, 10.137], [2.289, 9.621, 11.834], [6.304, 10.291, 13.384], [0.076, 7.246, 5.058], [5.604, 5.024, 12.453], [6.92, 10.474, 6.07], [5.213, 5.633, 15.932], [5.449, 0.636, 6.404], [6.545, 5.991, 6.343], [5.176, 6.232, 11.324], [3.738, 6.014, 6.067], [5.057, 3.62, 7.818], [6.659, 3.743, 9.795], [7.717, 6.801, 5.587], [5.443, 2.107, 5.725], [2.614, 6.814, 5.234], [1.752, 9.341, 5.7], [2.106, 6.852, 9.997], [5.653, 4.68, 8.881], [9.348, 0.839, 7.043], [1.266, 7.563, 7.426], [6.736, 6.788, 11.337], [9.539, 5.99, 7.031], [3.376, 6.123, 7.652], [1.386, 7.198, 12.519], [6.916, 9.934, 14.893], [9.103, 8.836, 6.173], [1.8, 8.67, 13.097], [0.449, 1.931, 9.112], [10.342, 3.314, 7.072], [9.14, 2.732, 10.767], [7.416, 2.472, 10.367], [9.23, 7.217, 5.987], [3.496, 0.085, 11.296], [7.155, 5.674, 12.495], [4.543, 9.699, 10.322], [9.162, 4.617, 9.145], [9.444, 4.476, 10.727], [4.172, 0.146, 9.029], [1.693, 6.059, 11.394], [7.527, 5.978, 13.97], [2.637, 4.931, 12.028], [3.141, 9.942, 16.53], [10.341, 1.454, 10.518], [7.96, 9.428, 8.267], [3.974, 0.991, 12.537], [7.334, 9.861, 10.97], [6.523, 4.466, 5.776], [3.907, 4.44, 5.639], [3.986, 0.092, 5.884], [8.11, 10.305, 9.638], [1.427, 7.761, 5.81], [8.323, 10.082, 6.841], [8.292, 4.773, 11.77], [4.143, 7.148, 12.063], [5.176, 6.732, 5.876], [1.083, 5.178, 8.463], [6.45, 5.825, 7.994], [5.37, 0.556, 8.024], [5.488, 6.188, 17.963], [3.643, 7.367, 17.857], [7.358, 3.617, 21.856], [2.09, 9.187, 19.91], [5.406, 0.62, 17.463], [8.931, 9.727, 17.437], [7.359, 7.398, 23.234], [0.363, 6.152, 21.653], [3.858, 3.623, 21.865], [5.609, 4.734, 22.139], [3.856, 7.401, 23.24], [9.261, 2.395, 18.631], [5.609, -0.51, 22.147], [0.358, 3.622, 21.865], [9.108, 0.852, 23.627], [0.371, 4.804, 17.918], [2.107, 0.857, 23.635], [3.858, 2.153, 23.258], [5.608, 0.854, 23.625], [0.31, 9.58, 18.934], [7.822, 8.779, 18.752], [2.075, 6.15, 19.849], [2.108, 8.55, 23.671], [2.108, 3.302, 23.678], [7.158, 7.294, 17.495], [7.879, 8.705, 14.83], [9.105, 3.298, 23.676], [0.361, 8.876, 21.855], [3.851, 0.904, 21.672], [1.94, 3.064, 16.886], [2.107, 6.107, 23.618], [-0.083, 1.022, 15.893], [7.357, 0.9, 21.67], [7.029, 4.772, 18.048], [5.544, 9.72, 15.76], [5.325, 7.106, 19.683], [6.781, 1.824, 11.684], [3.948, 3.023, 19.703], [6.831, 1.991, 17.854], [3.846, 6.152, 21.654], [7.565, 3.438, 19.338], [0.36, 7.4, 23.24], [5.61, 8.545, 23.666], [2.108, -0.505, 22.152], [7.358, 8.872, 21.848], [0.908, 8.562, 17.17], [0.632, 3.304, 13.953], [3.856, 8.877, 21.855], [8.693, 1.799, 16.706], [0.358, 2.152, 23.259], [2.023, 1.068, 16.414], [9.109, 6.102, 23.607], [0.726, 2.932, 18.612], [9.108, 4.733, 22.139], [2.108, 4.74, 22.144], [3.438, 7.567, 19.916], [5.762, 3.545, 20.212], [5.611, 3.299, 23.677], [6.153, 9.858, 18.802], [1.991, 3.369, 20.006], [5.606, 6.105, 23.605], [0.36, 0.904, 21.672], [7.358, 2.15, 23.255], [9.729, 7.664, 19.045], [9.153, 4.695, 20.042], [9.107, 8.543, 23.665], [8.926, 3.618, 16.024], [2.575, 7.999, 16.337], [9.11, -0.511, 22.148], [3.982, 1.463, 18.545], [7.356, 6.146, 21.651], [0.105, 6.011, 19.49], [2.126, 1.083, 14.401], [3.567, 3.936, 14.305], [4.044, 3.743, 16.297], [9.148, 9.901, 20.019], [8.804, 0.625, 12.847], [0.029, 1.238, 13.778], [4.2, 4.466, 18.345], [4.291, 1.655, 15.936], [7.487, 0.84, 15.466], [3.838, 5.96, 13.913], [0.539, 4.716, 15.632], [9.751, 6.432, 15.732], [4.752, 5.488, 9.934], [1.025, 0.892, 18.258], [9.772, 8.535, 15.623], [2.232, 6.212, 15.42], [2.45, 2.91, 12.906], [7.835, 5.611, 16.002], [0.543, 9.244, 13.954], [4.056, 0.05, 14.416]]}, "notes_on_the_results": {"known_limit": "Where our DFT code holds a lanthanide's 4f shell in the core, it uses pslibrary's PAW files with an added f projector. That projector was set by agreement with VASP, so a repeat in VASP isn't wholly independent. "}, "run_times": ["melt and quench of 2 cells with the learned potential PET-MAD, 64 runs (164 atoms): 2,062 to 6,628 s each on 4 vCPUs (AMD EPYC, Intel Xeon).", "r²SCAN relaxation in our DFT code, 128 runs (164 atoms): 166 to 1,168 s each on 16 vCPUs (AMD EPYC, Intel Xeon).", "HSE06 single point in our DFT code, 4 runs (164 atoms): 522 to 1,091 s each on 16 vCPUs (AMD EPYC, Intel Xeon)."]}